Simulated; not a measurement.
{"formula": "TbTl3", "space_group": "Pm-3m", "property": "plasma frequency and Fermi velocity", "method": {"name": "r²SCAN", "program": "Our DFT code and BoltzTraP2 26.3.1", "known_error": "In our tests on 28 metals, its plasma frequencies missed the measured ones by 13% in the median and were mostly too high, most of all in the magnets Fe and FeSn, at 1.7 and 2.6 times the measured."}, "notes": ["BoltzTraP2 interpolated the bands from 1120 irreducible k-points. The sums over the Fermi surface are at 300 K, without spin–orbit coupling. The plasma frequency is Drude's, unscreened. All electrons are taken to have one mean free path λ, which isn't calculated. Correlations that make electrons heavier are left out.", "The remaining notes are on the crystal's structure and ground state.", "Tb is calculated as trivalent, with its 4f electrons held in the core, so their moment and levels are left out. Its PAW file is pslibrary's, regenerated with an added f projector that was set by agreement with VASP.", "The ground state's values with spin–orbit coupling are our DFT code's without it, plus the changes that VASP finds in r²SCAN, since our DFT code can't add it with our PAW files that hold 4f electrons in the core."], "caution": "The crystal's structure or ground state is in some doubt; see the notes after the results.", "values": {"plasma_frequency_eV": 6.4, "rms_fermi_velocity_1e5_m_per_s": 9.46, "resistivity_times_mean_free_path_1e-16_ohm_m2": 12.2}, "structure": {"cell": {"a": 4.726}, "sites": [["Tb", "1a", 0, 0, 0], ["Tl", "3c", 0, 0.5, 0.5]], "relaxed_in": "r²SCAN", "starting_structure": "a measured one from the Crystallography Open Database"}, "ground_state": {"method": "r²SCAN", "program": "our DFT code", "energy_above_hull_meV_per_atom": 0, "magnetic_order_without_4f_moments": "none"}, "notes_on_the_results": {"notes": ["The remaining notes are on the crystal's structure and ground state.", "Learned potentials relaxed some other structures of this formula and put them higher, and DFT didn't calculate them, so one may still be lower."]}, "run_times": {"this_property": ["Our DFT code, r²SCAN single point with band energies, 8 runs (4 atoms, 500 k-points): from 6 s (bands at 40 k-points) to 14 s (bands at 320 k-points) on 4 vCPUs, summing to 83 s.", "Our DFT code, r²SCAN single point with band energies (4 atoms, 500 k-points, bands at 1,120 k-points): 12 s on 16 vCPUs (AMD EPYC).", "BoltzTraP2, band interpolation and Boltzmann transport, 5 runs (4 atoms, 3 bands): from 9 s (40 irreducible k-points) to 24 s (1,120 irreducible k-points) on 4 vCPUs (AMD EPYC), summing to 66 s.", "Together these used 13 vCPU-minutes."]}}